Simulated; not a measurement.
{"formula": "Na2PbHf3O8", "space_group": "R3m", "property": "effective masses", "method": {"name": "r²SCAN without spin–orbit coupling or phonons, as the bare bands' conductivity masses, averaged over each edge's carriers at 300 K", "program": "The DFT code and BoltzTraP2 26.3.1", "known_error": "Without spin–orbit coupling, masses in compounds of Tl, Pb, Bi, Po or At can be far off, and in our tests on two lead chalcogenides were about four times the measured ones or more."}, "notes": ["A carrier's mass is the harmonic mean over directions.", "The distance to the next band is the least at one k-point, among the states within 0.1 eV of the edge.", "Spin–orbit coupling on its heavy atoms can change the masses markedly.", "Coordinates of k are in the reciprocal axes of the conventional cell.", "The remaining notes are on the crystal's structure and ground state.", "The gap in r²SCAN is typically 20 to 30% too narrow, by our tests.", "With spin–orbit coupling a gap in r²SCAN is usually too narrow, so it needn't be nearer the real one than the gap without."], "structure": {"cell": {"a": 6.437, "c": 17.432}, "sites": [["Na", "3a", 0, 0, 0], ["Na", "3a", 0, 0, 0.3799], ["Pb", "3a", 0, 0, 0.6211], ["Hf", "9b", 0.169, 0.831, 0.8314], ["O", "3a", 0, 0, 0.2304], ["O", "3a", 0, 0, 0.7755], ["O", "9b", 0.1489, 0.8511, 0.1043], ["O", "9b", 0.1827, 0.8173, 0.5631]], "relaxed_in": "r²SCAN", "starting_structure": "a calculated one from the Alexandria database"}, "values": {"electron_mass_mₑ": 1.8, "electron_masses_by_direction_mₑ": {"in the ab plane": 1.9, "along c": 1.7}, "electron_density_of_states_mass_mₑ": 3.0, "effective_density_of_conduction_states_at_300_K_per_cm3": 1.3e+20, "conduction_bottom_at": "Γ", "distance_to_the_next_conduction_band_eV": 0.0, "hole_mass_mₑ": 1.4, "hole_masses_by_direction_mₑ": {"in the ab plane": 4.3, "along c": 0.58}, "hole_density_of_states_mass_mₑ": 4.2, "effective_density_of_valence_states_at_300_K_per_cm3": 2.1e+20, "valence_top_at": "near k = (0.13, 0.06, 1.48)", "distance_to_the_next_valence_band_eV": 0.94}, "ground_state": {"method": "r²SCAN", "program": "dft", "energy_above_hull_meV_per_atom": 85, "magnetic_order": "none"}, "notes_on_the_results": {"notes": ["Two bands meet at the conduction bottom, to within 5 meV."]}, "run_times": {"this_property": ["r²SCAN single point with band energies, 2 runs (14 atoms, 4×4×4 k-mesh): 15 s (bands at 1 k-point) and 32 s (bands at 40 k-points) on 4 vCPUs (Intel Xeon).", "r²SCAN single point with band energies, 4 runs (14 atoms, 4×4×4 k-mesh): from 16 s (bands at 229 k-points) to 37 s (bands at 252 k-points) on 16 vCPUs, summing to 1.9 min.", "BoltzTraP2, band interpolation and Boltzmann transport (14 atoms, 4 bands, 481 irreducible k-points): 4 s on 4 vCPUs (AMD EPYC).", "Together these used 34 vCPU-minutes."]}}